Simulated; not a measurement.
{"formula": "MnScInTe3", "space_group": "P2_1/m", "property": "refractive index and optical absorption", "method": {"name": "r²SCAN+rVV10 by independent particles, moved to HSE06's gap, without excitons, local fields, phonons or spin–orbit coupling", "program": "dft", "known_error": "We have no test on magnets, and in our tests on 54 other crystals with direct gaps over 1.2 eV, it missed the refractive index measured below the gap by 3% on average."}, "notes": ["In a magnet one shift for all transitions is crude, and those within an ion's own shell, which colour many such crystals, are missing. If p, d or f levels of Te form a band edge, spin–orbit coupling mixes them, which can brighten a weak or forbidden transition, though not one that parity forbids, and can shrink the spread between polarisations.", "Spin–orbit coupling, which is left out, narrows the band gap by an estimated 0.06 eV, and may move the onsets by as much.", "HSE06 can hold up moments and open a false gap in a compound that is really a metal, as many with one d electron or a mixed valence are.", "The onsets share the error of HSE06's gap. In our tests on eight chalcogenides of divalent manganese, HSE06 missed the measured gap by 0.3 eV on average, and was about 1 eV too narrow in the one oxide.", "Coordinates of k are in the reciprocal axes of the conventional cell.", "The remaining notes are on the crystal's structure and ground state.", "Without a U, the gap in r²SCAN+rVV10 of a compound with moments on an open d shell can be several times too narrow.", "r²SCAN+rVV10 can choose the wrong magnetic order, or give one to a crystal that really has none."], "caution": "Some of these results are doubtful; see the notes after them.", "values": {"refractive_index_at_long_wavelengths": 3.21, "electronic_permittivity": 10.3, "refractive_index_at_589_nm": 4.3, "refractive_index_at_589_nm_by_polarisation": {"at 24° from a": 3.94, "at 41° from c": 4.41, "along b": 4.53}, "birefringence_at_long_wavelengths": 0.089, "birefringence_at_589_nm": 0.589, "abbe_number": null, "onset_of_direct_absorption_at_1_per_μm_eV": 1.54, "onset_above_band_gap_eV": 0.69, "onset_of_direct_absorption_at_10_per_μm_eV": 2.07, "direct_absorption_at_589_nm_per_μm": 12, "efficiency_of_an_ideal_solar_cell_0.5_μm_thick_by_direct_absorption_percent": 14.6}, "structure": {"cell": {"a": 9.071, "b": 4.251, "c": 9.966, "beta": 106.87}, "sites": [["Mn", "2e", 0.0757, 0.25, 0.1008], ["Sc", "2e", 0.6683, 0.25, 0.639], ["In", "2e", 0.2028, 0.25, 0.7211], ["Te", "2e", 0.111, 0.25, 0.3772], ["Te", "2e", 0.5462, 0.25, 0.3377], ["Te", "2e", 0.77, 0.25, 0.9623]], "relaxed_in": "r²SCAN+rVV10", "starting_structure": "a calculated one from the Open Quantum Materials Database"}, "ground_state": {"method": "r²SCAN+rVV10", "program": "dft", "energy_above_hull_meV_per_atom": 38, "magnetic_order": "antiferromagnetic"}, "notes_on_the_results": {"notes": ["Every transition is moved up by 0.42 eV, which makes the least direct gap 1.17 eV, as in HSE06. The band gap in HSE06 is 0.85 eV, and without phonons nothing is absorbed between the two.", "The transition across r²SCAN+rVV10's least direct gap, at the zone-boundary point k = (0.5, 0, −0.5), is forbidden or nearly so: its Kane energy 2|p|²/m is under 0.01 eV. The first transition at that point whose mean Kane energy is 1 eV or more lies 0.95 eV higher.", "Direct absorption that is under 1 per μm, but can still matter in a thick piece, begins at the least direct gap of 1.17 eV.", "Some polarisation reaches 1 per μm at 1.51 eV, and at 1.71 eV all of them do, a spread of 0.20 eV. The first polarisation lies at 18° from a and the last perpendicular to the ab plane, 73° apart.", "Up to 8 eV, the mean ε₂, smoothed by 0.1 eV, has a peak of 14 at 3.3 eV.", "Light of 589 nm lies above the direct gap, so the index there is the real part of a complex one, which we haven't tested and which can change fast with the wavelength. The mean index rises by 0.0030 from 656 to 486 nm, for an Abbe number of 1095.1, which doesn't count, since the crystal absorbs at or near those wavelengths.", "Sunlight (AM1.5G) offers 52.3 mA/cm² above the band gap of 0.85 eV, of which a film 500 nm thick on a mirror, with no reflection at its front, absorbs 28.9 by direct transitions. With only the radiative loss of a perfect absorber with that gap, a film's efficiency would be 14.6%. With so indirect a gap a real film also absorbs with a phonon's help, as silicon does, and could be far more efficient.", "The remaining notes are on the crystal's structure and ground state.", "The crystal's relaxation moved far from the starting structure."]}, "run_times": {"this_property": ["HSE06 single point with band energies, 2 runs (12 atoms, 30 k-points, bands at 6 k-points, spin-polarised): 40 s to 2.3 min each on 16 vCPUs.", "PBEsol+U single point, 2 runs (12 atoms, 8 k-points, spin-polarised): 17 to 21 s each on 4 vCPUs (Intel Xeon).", "PBEsol+U search for the lowest filling of the orbitals (12 atoms, 8 k-points, spin-polarised, light settings): 21 s on 4 vCPUs (Intel Xeon).", "r²SCAN+rVV10 single point with independent-particle optics (12 atoms, 120 k-points, 60-point k-mesh for the optics, 172 bands, k·p interpolation between the k-points, spin-polarised): 46 s on 16 vCPUs (AMD EPYC).", "r²SCAN+rVV10 single point with independent-particle optics (12 atoms, 120 k-points, 1 k-point for the optics, 40 empty bands, spin-polarised): 46 s on 16 vCPUs (AMD EPYC).", "Together these used 76 vCPU-minutes."]}}